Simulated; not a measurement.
{"formula": "W6Fe7", "space_group": "R-3m", "property": "surface energy and work function", "of": {"face": "(1 0 -1 1)", "terminations": ["W, with 2 Fe at 0.31 Å beneath it as cut", "W, with Fe at 0.26 Å beneath it as cut"]}, "method": {"name": "r²SCAN on a slab", "program": "dft", "known_error": "In our r²SCAN tests on four faces of Fe and Ni, work functions were 0.25 to 1.0 eV too low, and Fe's mean surface energy matched measurement; other magnets' are untested."}, "notes": ["The slab was started in the crystal's magnetic order, and no other was tried at the face.", "The surface stress is rough: in our test on one face of a metal, it went from 0.8 to 1.9 N/m with the mesh and the thickness.", "The moments are sizes, for each element's outermost atoms, however deep those lie. Each is within a sphere whose radius is about 0.4 of its atom's shortest bond, so a change in that bond at the face changes the value by that alone.", "The slab's two sides differ, so its energy and stress are their means, and any pair of numbers is in the order of the terminations.", "The slab is bare and stoichiometric. A learned potential (PET-OMat) chose its cut and starting positions, from which r²SCAN relaxed it, with its middle held. A reconstruction may have been missed, and no other thickness was tried.", "The values leave out spin–orbit coupling.", "The remaining notes are on the crystal's structure and ground state.", "r²SCAN puts the magnetic metals Cr, Fe and Co too low in energy beside many of their compounds, so one that has been made can seem unstable, most of all where that element is among its competing phases.", "r²SCAN can give a metal moments that are too large, or that the real one lacks, and can choose the wrong order."], "structure": {"cell": {"a": 4.777, "c": 26.122}, "sites": [["W", "6c", 0, 0, 0.1679], ["W", "6c", 0, 0, 0.3487], ["W", "6c", 0, 0, 0.4521], ["Fe", "3a", 0, 0, 0], ["Fe", "18h", 0.1656, 0.8344, 0.7429]], "relaxed_in": "r²SCAN", "starting_structure": "a calculated one from the Materials Project", "slab": {"atoms": 78, "thickness_A": 12.3, "surface_cell": {"a": 4.78, "b": 17.63, "gamma": 90.0}}}, "values": {"mean_surface_energy_J_per_m2": 3.15, "work_function_eV": [4.46, 4.77], "mean_tensile_surface_stress_averaged_over_directions_N_per_m": 2.0, "outer_atoms_move_out_from_slab_middle_A": [{"W": -0.36}, {"W": -0.31}], "moment_within_spheres_of_topmost_atoms_μB": [{"Fe": 2.79}, {"Fe": 2.91}], "their_moment_within_spheres_in_the_crystal_μB": [{"Fe": 2.25}, {"Fe": 2.25}]}, "ground_state": {"method": "r²SCAN", "program": "dft", "energy_above_hull_meV_per_atom": 129, "magnetic_order": "antiferromagnetic"}, "notes_on_the_results": {"notes": ["The cut breaks 35.6 W–Fe (2.63 to 2.87 Å), 19.0 W–W (2.76 to 3.04 Å) and 11.9 Fe–Fe (2.37 to 2.43 Å) bonds per nm², for the two new faces together.", "Another cut of this face gives 3.18 J/m², as the mean of its two sides.", "Another cut of this face gives 3.13 J/m²."]}, "run_times": {"this_property": ["The learned potential PET-OMat, first guess at the structure, which DFT may not use (26 atoms): 9 s on 4 vCPUs (Intel Xeon).", "The learned potential PET-OMat, screening and relaxations of candidate slabs, 3 runs (at most 96 atoms): from 67 s (1 face) to 3.5 min (6 faces) on 16 vCPUs, summing to 6.0 min.", "r²SCAN relaxation in a fixed cell (26 atoms, 64 k-points, spin-polarised, cell with vacuum, 6 steps): 2.5 min on 4 vCPUs (Intel Xeon 6975P-C).", "r²SCAN relaxation in a fixed cell (78 atoms, 24 k-points, spin-polarised, cell with vacuum, 6 steps): 12 s on one H100 GPU.", "r²SCAN relaxation in a fixed cell, 4 runs (78 atoms, spin-polarised, cell with vacuum): from 5.2 min (16 k-points, 6 steps) to 13 min (24 k-points, 6 steps) on 16 vCPUs, summing to 38 min.", "r²SCAN single point, 2 runs (26 atoms, spin-polarised): 3.0 min (144 k-points, cell with vacuum) and 3.9 min (576 k-points) on 4 vCPUs (Intel Xeon 6975P-C).", "r²SCAN single point, 5 runs (78 atoms, spin-polarised, cell with vacuum): from 3.5 min (36 k-points) to 16 min (48 k-points) on 16 vCPUs, summing to 48 min.", "r²SCAN single point, 2 runs (26 atoms, spin-polarised): 8 s (612 k-points) and 9 s (768 k-points) on one H100 GPU.", "Together these used 25 vCPU-hours and 29 s of an H100.", "These runs were for 6 cuts of its faces together."]}}